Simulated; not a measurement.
{"formula": "TiAl", "space_group": "P4/mmm", "property": "the elastic constants, and the bulk, shear and Young's moduli", "method": {"name": "small strains, starting from the crystal as relaxed in optB88-vdW", "program": "VASP 6.6.1", "run_in": "optB88-vdW", "as_run": ["VASP strained the relaxed crystal, in optB88-vdW."], "in_general": "The cell is strained slightly along each independent direction, its atoms are relaxed, and the elastic constants are read from the stresses, in the ground state's own method and magnetic order. The moduli are Hill's means for a dense polycrystal at 0 K. They say how a perfect crystal gives at first, and nothing of when it yields or breaks. Our DFT code, VASP or ABINIT gives the forces and stresses, and our own scripts fit the constants to them. Outside our DFT code they also relax the atoms, and they correct VASP's stress for its cutoff."}, "notes": ["VASP strained the relaxed crystal, in optB88-vdW."], "structure": {"cell": {"a": 2.813, "c": 4.075}, "sites": [["Ti", "1a", 0, 0, 0], ["Al", "1d", 0.5, 0.5, 0.5]], "relaxed_in": "optB88-vdW", "starting_structure": "a calculated one from the Materials Project"}, "values": {"bulk_modulus_in_GPa": 115, "shear_modulus_in_GPa": 68, "Young's_modulus_in_GPa": 170}, "notes_on_the_results": {"notes": ["Elastic constants in GPa (atoms relaxed under strains of about 2%, x along a and y in the plane of a and b): C₁₁ = 199, C₁₂ = 62.0, C₁₃ = 84.8, C₃₃ = 170, C₄₄ = 108, C₆₆ = 40.9.", "A polycrystal, by Hill's mean: bulk modulus 115 GPa, shear modulus 68.0 GPa, Young's modulus 170 GPa, Poisson's ratio 0.25."]}, "run_times": {"this_calculation": ["The learned potential PET-OMat, finite-difference Hessian to precondition DFT's relaxation, 4 runs (2 atoms): 1 s each on 4 vCPUs (AMD EPYC), summing to 4 s.", "VASP, optB88-vdW relaxation in a fixed cell for the elastic constants, 4 runs (2 atoms, 16,820 k-points, 1 step): 2.0 to 11 min each on 16 vCPUs, summing to 21 min.", "Together these used 5.6 vCPU-hours."]}}